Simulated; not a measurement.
{"material": "amorphous SiO₂/largely crystalline HfO₂ with an oxide layer of 75% B and 25% Pm", "family": "dipole layers between amorphous silica and largely crystalline hafnia", "design": {"dopant": "B", "codopant": "Pm", "share": 25}, "added_cations_1e14_per_cm2": {"B": 5.44, "Pm": 1.81}, "method": "Learned potentials made this structure. NEP89 quenched the two films, and PET-MAD relaxed them, and then, with every mass set to 25 u, melted the middle of the stack at 5000 K, held it at 3200 K for 4.5 ps, cooled it to 1400 K in 9 ps and then to 100 K, and relaxed it. r²SCAN in our DFT code at 500 eV (PAW, Γ point, dipole correction) then relaxed it for up to 12 steps, towards 0.12 eV/Å. Atoms tagged 0 stayed where the potentials put them, and those tagged 2 moved as one body. The undoped stacks' and crystalline oxides' values were calculated beforehand in our DFT code, with the same PAW files. A threshold shift is the vacuum step of a blank, which is the same stack with a layer of HfO₂, less this stack's. The learned potential is poor for open 4f shells, so it melted La in place of Pm, and only the DFT relaxation tells the two apart. There Pm is trivalent, with its 4f electrons held in the core, so their levels are left out of the gap.", "check_against_measurements": "This method missed its check: for six elements, differences between mean shifts were 0.32 V off, where 0.25 was allowed and predicting no change gives 0.44. That supports a large change's direction, and not its size. The other quantities are unchecked. No measured shift was compared for B. No measured shift was compared for Pm.", "limits": "There is no silicon channel, gate metal or fixed charge, and the layer was put at the interface by hand. The potentials have no explicit long-range electrostatics. PET-MAD's energies favour large dipoles more than r²SCAN's do, so it probably exaggerates differences between layers. The slab's free faces can set its gap. The melt's height is fixed by an assumed volume for each oxide, which the added thickness mostly repeats.", "note": "This is one small glass. Its step scatters from glass to glass by 0.6 to 1.2 V, depending on the layer, so only the mean of many is a prediction. A state's shares are as our DFT code divides it among the atoms, and another division would give other shares.", "caution": "Some of these results are doubtful; see the notes after them.", "zero_of_the_shifts": "The blank only adds HfO₂ to HfO₂, which should shift nothing, yet its vacuum step lies 0.26 ± 0.05 V from that of the stack with no layer, for an unknown cause. So the zero of these shifts is unsure by about that much, and those from the blank were mostly more negative than the measured ones.", "threshold_shift_of_all_cells_V": {"mean": -0.311, "standard_error": 0.077, "cells": 128, "mean_from_the_stack_with_no_layer": -0.047}, "r2SCAN": {"vacuum_step_hafnia_less_silica_eV": -1.658, "slab_gap_eV": 3.981, "highest_filled_state_shares": {"Si": 0.01, "O": 0.94, "Hf": 0.02, "B": 0.02, "Pm": 0.01}, "lowest_empty_state_shares": {"Si": 0.0, "O": 0.39, "Hf": 0.61, "B": 0.0, "Pm": 0.0}, "threshold_shift_V": 0.41, "largest_force_left_eV_per_angstrom": 1.149, "dopants": {"B": {"effective_coordination_number": 2.92, "oxygen_bond_angstrom": 1.371, "share_of_its_oxygens_on_Si": 0.31, "share_of_its_oxygens_on_Hf": 0.56}, "Pm": {"effective_coordination_number": 4.72, "oxygen_bond_angstrom": 2.334, "share_of_its_oxygens_on_Si": 0.18, "share_of_its_oxygens_on_Hf": 0.64}}, "Si_O_Si_bridges": 45, "oxygens_on_one_Si": 6, "O_O_bonds": 0}, "structure_from_the_learned_potentials": {"cell_angstrom": [10.5, 10.5, 29.0], "elements": "Si O O O O O O Si O Si O O Si O Si Si O O O O O O O Si O Si Si Si O Si O O Si O Si O O O Si Si O O O O O O Si Si O O O O O O Si Si O O O O O Si Si O O O O Si O Si O Si Hf O O Hf O O Hf Hf Hf O O Hf O O Hf O O O O O O Hf Hf O O Hf O O O O O O O O Hf O O Hf O O Hf Hf O O Hf O O O O O O Hf O Hf O O O Hf O O O Hf Hf Hf Hf O O O O O Hf Hf B Pm O O B O O B O O Pm O O O O B B O O B", "tags": "11101010101011101001100101010110001111101001011000011100110100110100000121111222111222112121221211121112111222122122121122212111121221212121222211111111111111111111", "positions_angstrom": [[4.987, 5.275, 11.66], [10.078, 1.948, 11.862], [9.882, 5.021, 13.331], [4.388, 4.452, 6.224], [3.645, 10.326, 11.226], [7.135, 4.186, 6.157], [2.193, 1.92, 11.94], [8.097, 5.47, 6.533], [7.498, 2.571, 12.198], [2.338, 1.19, 5.969], [6.474, 1.585, 9.936], [5.652, 2.505, 7.602], [5.73, 6.306, 9.172], [7.146, 6.664, 9.868], [10.431, 5.351, 11.861], [0.326, 8.301, 8.594], [7.58, 8.185, 12.901], [5.387, 7.601, 8.202], [7.51, 8.94, 7.135], [4.906, 8.432, 12.415], [7.551, 6.507, 15.7], [2.685, 3.723, 7.937], [7.8, 0.941, 7.726], [0.9, 2.598, 11.215], [9.202, 10.196, 5.58], [6.194, 2.517, 11.247], [0.176, 9.542, 5.911], [3.632, 9.408, 12.554], [9.549, 5.746, 5.832], [3.56, 1.422, 11.213], [9.333, 5.464, 10.65], [5.148, 8.707, 5.94], [6.307, 1.23, 8.373], [0.181, 9.492, 7.526], [8.725, 1.654, 12.654], [3.71, 4.91, 12.571], [9.376, 7.773, 9.249], [4.601, 6.166, 10.339], [8.663, 6.296, 9.43], [5.132, 10.328, 6.196], [6.064, 6.081, 12.563], [1.743, 5.409, 5.996], [5.978, 4.854, 8.438], [0.88, 6.652, 11.722], [0.517, 6.892, 7.803], [3.51, 1.959, 9.677], [0.981, 8.22, 11.482], [0.481, 6.482, 6.229], [0.49, 7.967, 5.444], [2.345, 2.781, 5.511], [3.814, 0.568, 5.651], [2.174, 8.708, 12.471], [1.256, 8.609, 9.892], [0.965, 4.158, 11.475], [2.765, 4.144, 6.366], [6.256, 7.944, 6.871], [5.798, 4.041, 10.994], [5.644, 7.581, 14.677], [8.501, 5.274, 8.108], [4.893, 1.905, 11.988], [6.557, 0.323, 5.534], [7.849, 10.387, 6.464], [6.09, 7.584, 13.111], [9.473, 9.412, 14.338], [1.267, 0.123, 5.339], [0.952, 2.357, 9.616], [5.297, 0.058, 7.822], [2.272, 2.344, 8.682], [1.971, 1.234, 7.552], [5.749, 4.013, 7.048], [7.004, 6.656, 6.253], [8.825, 9.205, 12.868], [10.029, 2.237, 23.226], [4.725, 3.829, 19.946], [4.29, 5.853, 18.502], [0.728, 5.653, 19.459], [9.044, 8.517, 16.483], [3.631, 3.986, 23.652], [2.189, 7.484, 22.131], [4.78, 5.734, 23.218], [3.152, 0.22, 17.947], [3.805, 10.32, 13.9], [2.256, 4.854, 14.503], [10.027, 5.736, 23.234], [6.029, 5.735, 21.634], [6.071, 0.484, 23.6], [0.764, 2.309, 19.339], [2.041, 3.975, 19.998], [8.879, 7.487, 23.661], [3.408, 9.401, 16.089], [8.883, 0.493, 23.66], [2.006, 0.449, 19.933], [8.88, 3.985, 23.656], [4.778, 9.232, 23.224], [0.627, 9.336, 19.526], [0.779, 9.229, 21.649], [7.619, 2.198, 18.104], [8.02, 7.479, 17.913], [10.306, 2.879, 17.58], [0.822, 3.988, 23.599], [8.224, 0.143, 12.432], [6.965, 9.451, 17.969], [9.605, 6.15, 18.428], [3.307, 9.233, 21.837], [6.811, 7.493, 19.826], [4.777, 0.739, 19.143], [8.721, 4.03, 18.285], [8.558, 2.237, 21.837], [0.823, 0.486, 23.599], [7.444, 7.486, 22.127], [10.026, 3.955, 19.83], [3.631, 7.484, 23.651], [10.03, 9.236, 23.236], [5.93, 5.558, 19.556], [8.557, 9.238, 21.85], [3.303, 5.735, 21.835], [6.012, 2.312, 19.449], [0.786, 2.235, 21.643], [4.014, 8.903, 18.766], [7.183, 0.498, 20.017], [0.777, 5.739, 21.647], [3.31, 2.233, 21.842], [6.072, 3.991, 23.599], [3.371, 4.005, 18.427], [3.632, 0.482, 23.655], [5.751, 9.392, 19.53], [4.132, 1.021, 16.015], [4.118, 3.435, 14.405], [6.53, 4.363, 15.441], [7.445, 0.487, 22.132], [1.568, 7.483, 19.883], [8.556, 5.737, 21.846], [6.071, 7.481, 23.595], [8.417, 0.29, 18.328], [7.442, 3.988, 22.127], [5.419, 2.712, 15.639], [4.778, 2.234, 23.231], [6.956, 1.458, 15.23], [6.032, 2.241, 21.648], [1.846, 5.309, 17.777], [0.821, 7.487, 23.608], [6.032, 9.23, 21.642], [2.193, 3.984, 22.126], [2.194, 0.483, 22.128], [7.596, 5.103, 15.76], [0.28, 3.966, 15.144], [8.778, 4.538, 16.187], [9.108, 1.866, 14.268], [6.295, 7.155, 15.795], [10.02, 0.712, 19.424], [2.396, 2.181, 18.014], [9.145, 9.509, 15.642], [9.239, 8.852, 19.024], [8.862, 0.356, 16.14], [3.196, 7.411, 17.217], [7.288, 3.953, 20.006], [1.54, 9.477, 17.794], [5.858, 7.438, 17.011], [10.052, 8.864, 11.9], [3.809, 10.395, 15.273], [3.347, 4.419, 13.832], [5.039, 3.086, 17.57], [7.228, 5.504, 18.079], [8.26, 1.279, 15.213]]}, "structure_after_r2SCAN": {"cell_angstrom": [10.5, 10.5, 29.0], "elements": "Si O O O O O O Si O Si O O Si O Si Si O O O O O O O Si O Si Si Si O Si O O Si O Si O O O Si Si O O O O O O Si Si O O O O O O Si Si O O O O O Si Si O O O O Si O Si O Si Hf O O Hf O O Hf Hf Hf O O Hf O O Hf O O O O O O Hf Hf O O Hf O O O O O O O O Hf O O Hf O O Hf Hf O O Hf O O O O O O Hf O Hf O O O Hf O O O Hf Hf Hf Hf O O O O O Hf Hf B Pm O O B O O B O O Pm O O O O B B O O B", "tags": "11101010101011101001100101010110001111101001011000011100110100110100000121111222111222112121221211121112111222122122121122212111121221212121222211111111111111111111", "positions_angstrom": [[4.953, 5.317, 11.67], [10.087, 2.13, 11.839], [9.787, 4.837, 13.26], [4.388, 4.452, 6.224], [3.46, 10.335, 11.063], [7.135, 4.186, 6.157], [2.205, 2.019, 11.918], [8.097, 5.47, 6.533], [7.463, 2.606, 12.163], [2.338, 1.19, 5.969], [6.472, 1.594, 9.927], [5.652, 2.505, 7.602], [5.714, 6.304, 9.164], [7.132, 6.674, 9.848], [10.339, 5.34, 11.85], [0.326, 8.301, 8.594], [7.89, 8.154, 12.299], [5.387, 7.601, 8.202], [7.51, 8.94, 7.135], [5.213, 8.599, 11.878], [7.231, 6.366, 15.319], [2.685, 3.723, 7.937], [7.8, 0.941, 7.726], [0.927, 2.722, 11.19], [9.202, 10.196, 5.58], [6.148, 2.499, 11.238], [0.176, 9.542, 5.911], [3.803, 9.297, 12.238], [9.549, 5.746, 5.832], [3.521, 1.423, 11.18], [9.283, 5.403, 10.611], [5.148, 8.707, 5.94], [6.307, 1.23, 8.373], [0.181, 9.492, 7.526], [8.736, 1.735, 12.571], [3.702, 5.048, 12.646], [9.389, 7.777, 9.285], [4.571, 6.154, 10.314], [8.652, 6.296, 9.422], [5.132, 10.328, 6.196], [6.081, 6.171, 12.47], [1.743, 5.409, 5.996], [5.978, 4.854, 8.438], [0.544, 6.784, 11.871], [0.517, 6.892, 7.803], [3.521, 2.002, 9.664], [1.12, 8.19, 11.411], [0.481, 6.482, 6.229], [0.49, 7.967, 5.444], [2.345, 2.781, 5.511], [3.814, 0.568, 5.651], [2.515, 8.324, 12.235], [1.377, 8.467, 9.808], [1.019, 4.3, 11.39], [2.765, 4.144, 6.366], [6.256, 7.944, 6.871], [5.661, 4.005, 11.044], [6.0, 8.086, 14.235], [8.501, 5.274, 8.108], [4.894, 1.774, 11.966], [6.557, 0.323, 5.534], [7.849, 10.387, 6.464], [6.352, 7.755, 12.675], [9.479, 9.293, 14.118], [1.267, 0.123, 5.339], [0.95, 2.392, 9.606], [5.297, 0.058, 7.822], [2.272, 2.344, 8.682], [1.971, 1.234, 7.552], [5.749, 4.013, 7.048], [7.004, 6.656, 6.253], [9.03, 9.287, 12.564], [9.702, 2.069, 22.84], [4.392, 3.654, 19.557], [3.948, 5.702, 18.146], [0.437, 5.495, 19.078], [8.808, 8.278, 16.136], [3.304, 3.818, 23.266], [1.862, 7.317, 21.745], [4.452, 5.566, 22.833], [2.866, 0.016, 17.548], [3.943, 10.128, 13.627], [2.14, 4.861, 14.497], [9.7, 5.569, 22.848], [5.702, 5.567, 21.248], [5.744, 0.316, 23.214], [0.473, 2.144, 18.941], [1.744, 3.819, 19.589], [8.552, 7.32, 23.275], [3.072, 9.214, 15.686], [8.556, 0.325, 23.274], [1.704, 0.275, 19.542], [8.553, 3.817, 23.27], [4.451, 9.064, 22.838], [0.337, 9.166, 19.142], [0.452, 9.062, 21.263], [7.327, 2.027, 17.735], [7.756, 7.307, 17.569], [10.02, 2.747, 17.197], [0.495, 3.82, 23.213], [8.328, 0.214, 12.254], [6.66, 9.216, 17.586], [9.281, 6.015, 18.14], [2.98, 9.065, 21.451], [6.488, 7.319, 19.445], [4.478, 0.556, 18.749], [8.394, 3.876, 17.925], [8.231, 2.07, 21.451], [0.496, 0.319, 23.213], [7.117, 7.319, 21.741], [9.728, 3.783, 19.445], [3.304, 7.317, 23.265], [9.703, 9.068, 22.85], [5.597, 5.391, 19.171], [8.23, 9.071, 21.464], [2.976, 5.567, 21.449], [5.688, 2.145, 19.056], [0.458, 2.068, 21.257], [3.724, 8.716, 18.367], [6.858, 0.322, 19.638], [0.45, 5.572, 21.261], [2.983, 2.066, 21.456], [5.745, 3.824, 23.213], [3.069, 3.854, 18.01], [3.304, 0.315, 23.269], [5.442, 9.216, 19.148], [4.051, 0.756, 15.772], [3.844, 3.246, 14.218], [6.332, 4.155, 15.088], [7.118, 0.32, 21.746], [1.276, 7.31, 19.532], [8.229, 5.57, 21.46], [5.744, 7.313, 23.209], [8.106, 0.096, 17.995], [7.115, 3.82, 21.741], [5.249, 2.508, 15.317], [4.451, 2.067, 22.845], [6.835, 1.296, 14.898], [5.705, 2.073, 21.263], [1.503, 5.171, 17.354], [0.494, 7.319, 23.223], [5.705, 9.063, 21.256], [1.866, 3.817, 21.74], [1.867, 0.316, 21.742], [7.333, 4.981, 15.414], [0.136, 3.954, 15.111], [8.533, 4.486, 15.896], [9.064, 1.841, 14.205], [6.083, 7.2, 15.299], [9.736, 0.551, 19.021], [2.105, 2.006, 17.613], [8.992, 9.322, 15.368], [8.931, 8.7, 18.681], [8.659, 0.142, 15.891], [2.941, 7.255, 16.835], [6.962, 3.796, 19.614], [1.264, 9.234, 17.424], [5.31, 7.234, 16.402], [10.432, 9.255, 11.767], [3.727, 10.163, 14.976], [3.201, 4.398, 13.784], [4.782, 2.942, 17.215], [6.887, 5.372, 17.692], [8.137, 1.148, 14.999]]}, "notes_on_the_results": {"known_limit": "Where our DFT code holds a lanthanide's 4f shell in the core, it uses pslibrary's PAW files with an added f projector. That projector was set by agreement with VASP, so a repeat in VASP isn't wholly independent. "}, "run_times": ["melt and quench of 2 cells with the learned potential PET-MAD, 64 runs (164 atoms): 3,337 to 7,454 s each on 4 vCPUs (AMD EPYC).", "r²SCAN relaxation in our DFT code, 128 runs (164 atoms): 127 to 736 s each on 16 vCPUs (AMD EPYC, Intel Xeon).", "HSE06 single point in our DFT code, 4 runs (164 atoms): 388 to 731 s each on 16 vCPUs (AMD EPYC, Intel Xeon)."]}